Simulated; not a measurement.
{"formula": "Rb2NaUSe4", "space_group": "P2/m", "property": "magnetic ground state among collinear orders", "method": {"name": "r²SCAN+rVV10", "program": "dft", "known_error": "On compounds of Ce, Yb and the actinides in our tests, it told rightly whether a magnet has a net moment or is an antiferromagnet in 29 of 41, and gave moments to 30 of 43 that have no magnetic order. Its competing phases and elements may have used any of our builds. Put on one zero, their energies agreed within 0.13 meV per atom in nine of ten, but about one magnetic run in fifty ended in another state."}, "notes": ["The moments are spins alone, and a site's is that within a sphere whose radius is about 0.4 of its atom's shortest bond.", "A label such as Se1 counts that element's sites, in the structure's order.", "The values with spin–orbit coupling rest on a further run, with no atom moved and the spins started along c. All the others leave it out. A small change in an actinide's spin doesn't show that the coupling matters little.", "A partly filled 5f shell has several states in r²SCAN, and a calculation can end in one that is up to 0.1 eV per atom above the lowest, with another gap and another ranking of the magnetic orders.", "The moments on uranium are the spins alone, without the orbital moment, which opposes the spin and is usually as large or larger. The real moments on uranium, and their order, may be quite different, or they may vanish.", "r²SCAN puts the filled 5f levels of uranium too high and the empty ones too low, so the real gap may be much wider than r²SCAN's.", "With spin–orbit coupling a gap in r²SCAN+rVV10 is usually too narrow, so it needn't be nearer the real one than the gap without."], "caution": "Some of these results are doubtful; see the notes after them.", "values": {"magnetic_order": "antiferromagnetic", "kind_of_order_is_decided_in_this_method": true, "net_moment_μB_per_formula_unit": 0.0, "site_moments_μB": {"U": [1.33, -1.33], "Se1": [0.08, -0.08]}, "with_spin_orbit": {"sizes_of_spin_moments_μB": {"U": 1.2}}, "without_it_on_the_same_k_points": {"sizes_of_spin_moments_μB": {"U": 1.33}}, "list_of_orders": [{"order": "the ground state's order (spins opposed in all of the U–U pairs at 4.30 Å, none at 7.34 Å and all at 8.14 Å)", "energy_meV_per_magnetic_atom": -7.7}, {"order": "spins opposed in all of the U–U pairs at 4.30 Å, none at 7.34 Å and none at 8.14 Å", "energy_meV_per_magnetic_atom": -7.6}, {"order": "spins opposed in all of the U–U pairs at 4.30 Å, all at 7.34 Å and none at 8.14 Å", "energy_meV_per_magnetic_atom": -5.9}, {"order": "spins opposed in all of the U–U pairs at 4.30 Å, all at 7.34 Å and all at 8.14 Å", "energy_meV_per_magnetic_atom": -5.9}, {"order": "parallel spins", "energy_meV_per_magnetic_atom": 0}]}, "structure": {"cell": {"a": 7.338, "b": 4.305, "c": 8.144, "beta": 107.28}, "sites": [["Rb", "1a", 0, 0, 0], ["Rb", "1e", 0.5, 0.5, 0], ["Na", "1f", 0, 0.5, 0.5], ["U", "1g", 0.5, 0, 0.5], ["Se", "2m", 0.2646, 0, 0.6952], ["Se", "2n", 0.287, 0.5, 0.3072]], "relaxed_in": "r²SCAN+rVV10", "starting_structure": "a calculated one from the Alexandria database"}, "ground_state": {"method": "r²SCAN+rVV10", "program": "dft", "energy_above_hull_meV_per_atom": 16}, "notes_on_the_results": {"notes": ["By their coarse meshes of k-points, the list's energies can be several meV off.", "Spins are opposed in all of the U–U pairs at 4.30 Å. The spins form alternating (011) layers, 3.8 Å apart.", "This is the lowest state found from nine collinear starts. The list's distances and energies, per U, are from rougher runs with fewer k-points, on the structure relaxed from parallel spins. With the full k-points, and relaxed only where that promised a gain, this state lies 6.9 meV per U below parallel spins. Relaxing this order promised next to no gain, so its structure is the one to which the parallel start relaxed. The list leaves out further states, from −2.0 up."]}}